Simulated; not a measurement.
{"formula": "Ca2Rh3IrSb4", "space_group": "P-4m2", "property": "Mössbauer parameters", "of": {"nucleus": "193Ir"}, "method": {"name": "r²SCAN", "program": "dft", "known_error": "These runs use the DFT code's usual PAW data, as the ground state did."}, "notes": ["The hyperfine field rests on the calculated magnetic order, leaves out its orbital and dipolar parts, which can be as large, and isn't given as a value. It has hardly been tested at this nucleus, and may be several times off.", "Spin–orbit coupling is left out, which can move the gradients at and beside Ir and Sb. In our tests it moved some heavy elements' by next to nothing, and Bi's in Bi₂Se₃ by over half.", "The gradients are those of the magnetic state, whose order, uneven filling of the orbitals or slight distortion can give a site a gradient or an asymmetry that the structure's symmetry forbids."], "caution": "The crystal's structure or ground state is in some doubt; see the notes after the results.", "structure": {"cell": {"a": 4.433, "c": 10.78}, "sites": [["Ca", "2g", 0, 0.5, 0.2453], ["Rh", "1a", 0, 0, 0], ["Rh", "2g", 0, 0.5, 0.6282], ["Ir", "1b", 0.5, 0.5, 0], ["Sb", "1c", 0.5, 0.5, 0.5], ["Sb", "1d", 0, 0, 0.5], ["Sb", "2g", 0, 0.5, 0.8665]], "relaxed_in": "r²SCAN", "starting_structure": "a calculated one from the Alexandria database"}, "values": {"sites": {"Ir": {"isomer_shift_mm_per_s": -0.96, "quadrupole_splitting_mm_per_s": -0.77, "Vzz_1e21_V_per_m2": -4.96, "asymmetry": 0, "Vzz_axis": "along c", "contact_hyperfine_field_T": null}}}, "ground_state": {"method": "r²SCAN", "program": "dft", "energy_above_hull_meV_per_atom": 66, "magnetic_order": "ferromagnetic", "kind_of_order_is_decided_in_this_method": false}, "notes_on_the_results": {"notes": ["The parameters are for atoms at rest. Velocities are for the γ ray of 73 keV. The splitting has the sign of eQVzz, for the ground level's tabulated quadrupole moment Q of +751 mb (Stone, IAEA, INDC(NDS)-0833, 2021).", "At Ir the calculation gives a contact hyperfine field of +16.8 T, counted as positive along the crystal's net spin moment.", "By Löwdin's projections in the DFT code, Ir's d orbitals hold 8.23 electrons, and dxy + dx²−y² − (dxz + dyz)/2 − dz² is −0.16, with z along the axis of Vzz. These counts move charge from anions to cations, so they compare only between sites with like neighbours, and to about 0.03 electron. A positive imbalance makes Vzz more positive, but uneven p orbitals, which aren't counted, often outweigh it.", "The isomer shift is against Ir metal, from the density at the nucleus by a straight line that is fitted to the measured shifts of 7 sites. So few sites make the known error itself unsure, and five of them are complex ions, which we calculated in salts of our own choice.", "The remaining notes are on the crystal's structure and ground state.", "The magnetic order is undecided, since the lowest states are too close to rank with confidence. DFT often gives a metal weak moments that the real one lacks, so this one's may not be real."]}, "run_times": {"this_property": ["r²SCAN single point with electric field gradients (10 atoms, 1,960 k-points, spin-polarised): 2.2 min on 16 vCPUs (Intel Xeon).", "r²SCAN single point with electric field gradients on a coarser k-mesh as a check (10 atoms, 864 k-points, spin-polarised): 5.3 min on 4 vCPUs (Intel Xeon).", "r²SCAN single point (10 atoms, 432 k-points, spin-polarised): 79 s on 16 vCPUs (AMD EPYC).", "Together these used 78 vCPU-minutes."]}}